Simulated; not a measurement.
{"material": "ScAs on Cd₂SeTe(110)", "family": "semiconductors under one contact", "design": {"semiconductor": "Cd2SeTe", "face": "(110)", "contact": "ScAs"}, "name": "ScAs on Cd₂SeTe(110)", "semiconductor": "Cd2SeTe", "semiconductor_face": "(110)", "contact": "ScAs", "contact_structure": "rock salt", "contact_space_group": "Fm-3m", "spin": "none, so any magnetic order is left out", "terminating_element": null, "segregated_element": null, "method": "Periodic cells of alternating semiconductor and contact, each with two interfaces and its own orientation of the contact, which takes the strain. The learned potential PET-MAD chose each cell's endings and arrangement. Our DFT code then relaxed all but the semiconductor's middle in r²SCAN (with that build's own PAW datasets, at 480 eV). That build's own runs of the bulk crystals set its energies and levels against tables of the crystals' lattices, energies of formation and HSE06 band edges. Those tables and the comparison with measurements were made beforehand, with older builds of our DFT code. A barrier joins r²SCAN's Fermi level to the bulk's HSE06 band edges through the electrostatic potential in that middle, with spin–orbit coupling in the valence edge. It and the interface energy are means of the cell's two interfaces. The interface energy is against the bulk semiconductor and the strained contact, whose strain energy is the learned potential's, at the chemical potentials given, which are in the middle of any range that is left free, and against the pure element for any added atoms. That with no reservoir has each cell at the potentials that favour it least, of those that the two crystals allow with the difference between the two mixed elements held as given. A relaxation has settled once its forces are under 0.12 eV/Å and the next step promises under 0.03 eV, or once they are under 0.35 eV/Å and two steps have gained under 0.03 eV.", "check_against_measurements": {"summary": "The calculated electron barriers were compared with 84 published values, for cleanly laid metals and a few silicides on 16 semiconductors, and their difference between two semiconductors under one contact was 0.42 eV off (root mean square), or 0.38 eV without two partly finished cases. Diamond, SiC, GaN and ZnO were then set aside, as their barriers had been 0.6 to 1.2 eV off in separate checks of changing the contact, and on the other eleven it was 0.30 eV off, against 0.58 eV for predicting none, with barriers that were 0.16 eV too low on average, and nearly 0.4 eV on ZnS, ZnTe and CdTe. The difference between two contacts on one III–V crystal was worse than predicting none, and so was that between two nitrides or other such compounds on Si or Ge. On Ge, counting a later comparison, six of the seven contacts that were calculated under 0.35 eV measure 0.49 to 0.60. The ordered alloys, InAs, GaSb, AlSb, AlP, BP, BAs, BeTe, CdSe, the polar faces of CdS, compound contacts on any of these but Si and Ge, hole barriers, interface energies and the effect of changing the face are unchecked.", "properties": {"electron barrier": {"bar": "missed, with an error in a change of 0.42 eV, against a bar of 0.40 and 1.50 for predicting no change, once two partly finished cases are counted", "least_change_taken_as_resolved": "0.45 eV"}}, "failed": {"a barrier's change between two contacts on one III–V crystal": "an error in a change of 0.22 eV, against a bar of 0.40 and 0.17 for predicting no change", "a barrier's change between two nitrides or other such compounds on Si or Ge": "an error in a change of 0.36 eV, against a bar of 0.40 and 0.26 for predicting no change"}}, "notes": ["arsenic's chemical potential is against its layers as r²SCAN relaxed them, which lie much further apart than in grey arsenic", "every interface is clean and at 0 K; the search lets the outer 3 to 4 Å of each crystal mix, which for a reactive metal can take up most or all of the contact, as that may be only 11 Å thick", "the search is short and can miss the lowest arrangement, and the barriers have no image lowering or band bending", "the k-mesh is shifted to leave out the zone's centre, so states at a band's very edge aren't sampled; a negative barrier means that the Fermi level lies in the band, and its size is rough", "VASP supplied the band edges' small steps from the k-mesh to the true extrema, and the spin–orbit shift", "the two mixed elements' chemical potentials differ as the energies of formation of CdSe and CdTe do, or as nearly as the contact allows", "Cd₂SeTe is an ordered crystal, which stands for the alloy with equal parts", "a parent compound's calculated gap is 0.2 to 0.4 eV too narrow, so this crystal's is probably narrower than the real alloy's"], "caution": "Some of these results are doubtful; see the notes after them.", "electron_barrier_eV": -0.18, "hole_barrier_eV": 1.28, "hse06_band_gap_eV": 1.1, "interface_energy_J_per_m2": 0.49, "interface_energy_with_no_reservoir_J_per_m2": 1.15, "values_are": "means over the cells", "cells_without_a_result": 0, "barrier_standard_error_eV": 0.1, "barrier_standard_error_is": "from the 0.14 eV by which such a contact's cells usually scatter", "chemical_potentials_against_the_elements_eV": {"Cd": -0.55, "Se": -0.95, "Te": -0.55, "Sc": -1.61, "As": -1.61}, "cells": [{"contact_face": "(110)", "contact_strains_percent": [0.7, 0.0], "area_angstrom2": 85.4, "formula": "As25Cd30Sc29Se18Te15", "electron_barrier_eV": -0.2, "hole_barrier_eV": 1.3, "interface_energy_J_per_m2": 0.5, "k_mesh": [4, 2, 1], "largest_force_eV_per_angstrom": 0.067, "relaxation_settled": true, "thickest_mixed_layer_angstrom": 1.6, "contact_atoms": 54, "contact_atoms_over_3.6_angstrom_from_the_semiconductors": 35, "structure_from_the_learned_potential": {"lattice_angstrom": [[4.501, 6.324, 0.0], [-9.002, 6.324, 0.0], [0.323, -2.49, 36.883]], "species": ["Sc", "Sc", "Sc", "As", "Sc", "As", "As", "As", "As", "Sc", "As", "Sc", "Se", "Sc", "Sc", "Cd", "Se", "Se", "Te", "Te", "Te", "Cd", "Cd", "Cd", "Se", "Cd", "Se", "Cd", "Se", "Cd", "Cd", "Te", "Cd", "Te", "Cd", "Te", "Se", "Cd", "Se", "Cd", "Se", "Cd", "Cd", "Te", "Cd", "Te", "Cd", "Te", "Se", "Cd", "Se", "Cd", "Se", "Cd", "Cd", "Te", "Cd", "Te", "Cd", "Te", "Se", "Cd", "Se", "Cd", "Se", "Cd", "Cd", "Cd", "Te", "Te", "Te", "Cd", "Cd", "Cd", "Se", "Se", "Sc", "As", "As", "As", "Se", "Sc", "Sc", "Sc", "Sc", "As", "As", "Sc", "Sc", "As", "Sc", "As", "Sc", "Sc", "Sc", "Sc", "Sc", "As", "As", "As", "As", "Sc", "Sc", "Sc", "Sc", "As", "As", "As", "As", "Sc", "Sc", "Sc", "Sc", "As", "As", "As", "As"], "cartesian_positions_angstrom": [[0.966, 9.523, -14.235], [-1.463, 6.136, -14.245], [5.337, 6.236, -14.098], [-1.402, 10.897, -14.056], [3.109, 3.022, -14.017], [0.885, 4.704, -14.012], [3.018, 7.781, -13.951], [-3.558, 7.863, -13.893], [1.901, 1.399, -12.28], [-2.528, 9.578, -11.919], [4.383, 4.803, -11.729], [2.116, 6.066, -11.969], [-2.482, 4.705, -12.285], [-4.86, 6.133, -12.266], [-0.267, 3.107, -12.224], [2.902, 3.035, -10.507], [-0.941, 10.806, -10.375], [0.66, 4.638, -10.342], [-2.086, 1.766, -9.584], [-2.478, 7.823, -9.355], [-6.719, 7.716, -8.422], [4.553, 6.156, -9.255], [0.022, 6.698, -8.744], [-4.445, 6.071, -8.45], [-4.47, 4.389, -6.509], [-2.388, 9.44, -6.907], [-4.5, 11.124, -6.872], [2.222, 3.493, -6.565], [-0.052, 4.87, -6.761], [-2.108, 3.129, -6.875], [-4.501, 6.213, -4.5], [-2.25, 7.905, -4.5], [-4.501, 12.537, -4.5], [-6.751, 7.905, -4.5], [-0.0, 6.213, -4.5], [2.25, 7.905, -4.5], [-4.501, 4.744, -2.25], [-2.25, 9.598, -2.25], [-4.501, 11.068, -2.25], [2.25, 3.273, -2.25], [-0.0, 4.744, -2.25], [-2.25, 3.273, -2.25], [-4.501, 6.213, 0.0], [-2.25, 7.905, 0.0], [-4.501, 12.537, 0.0], [-6.751, 7.905, 0.0], [0.0, 6.213, 0.0], [2.25, 7.905, 0.0], [-4.501, 4.744, 2.25], [-2.25, 9.598, 2.25], [-4.501, 11.068, 2.25], [2.25, 3.273, 2.25], [0.0, 4.744, 2.25], [-2.25, 3.273, 2.25], [-4.501, 6.213, 4.5], [-2.25, 7.905, 4.5], [-4.501, 12.537, 4.5], [-6.751, 7.905, 4.5], [0.0, 6.213, 4.5], [2.25, 7.905, 4.5], [-4.438, 4.77, 6.718], [-2.219, 9.634, 6.763], [-4.544, 11.012, 6.739], [2.179, 3.252, 6.743], [-0.027, 4.724, 6.741], [-2.211, 3.186, 6.774], [-4.265, 6.689, 8.443], [4.19, 6.409, 8.714], [1.852, 7.862, 9.008], [-6.837, 7.84, 9.23], [-2.137, 8.308, 9.269], [0.17, 5.416, 9.452], [-1.153, 3.372, 10.742], [-3.342, 9.973, 11.165], [3.51, 5.222, 11.196], [-3.426, 5.268, 11.213], [-5.461, 6.788, 11.506], [-2.143, 2.207, 13.075], [-6.731, 5.26, 13.104], [-4.464, 8.457, 13.178], [0.06, 5.37, 13.172], [2.348, 3.88, 13.223], [-0.099, 0.502, 13.216], [-2.278, 6.763, 13.266], [-4.307, 3.786, 13.275], [1.192, 2.16, 14.976], [-1.084, 8.471, 14.985], [1.193, 6.971, 15.036], [-1.034, 3.715, 15.073], [3.422, 5.318, 15.112], [-3.302, 10.039, 15.113], [-3.307, 5.313, 15.151], [-5.604, 6.889, 15.141], [-2.174, 6.918, 17.055], [2.292, 3.724, 17.043], [-4.457, 3.714, 17.051], [0.069, 0.599, 17.036], [-2.185, 2.166, 17.013], [-6.704, 5.307, 17.022], [0.074, 5.341, 16.99], [-4.447, 8.478, 17.025], [-1.037, 3.779, 18.904], [-5.564, 6.901, 18.961], [1.175, 6.881, 18.902], [-3.329, 10.05, 18.97], [3.441, 5.324, 18.956], [-1.066, 8.487, 18.976], [1.184, 2.154, 18.965], [-3.321, 5.316, 18.961], [0.087, 0.554, 20.881], [-4.457, 3.772, 20.883], [2.314, 3.742, 20.9], [-2.21, 6.883, 20.903], [-4.457, 8.462, 20.926], [0.069, 5.336, 20.923], [-6.688, 5.323, 20.89], [-2.184, 2.171, 20.779]]}, "structure_relaxed_in_r2scan": {"lattice_angstrom": [[4.501, 6.324, 0.0], [-9.002, 6.324, 0.0], [0.323, -2.497, 36.856]], "species": ["Sc", "Sc", "Sc", "As", "Sc", "As", "As", "As", "As", "Sc", "As", "Sc", "Se", "Sc", "Sc", "Cd", "Se", "Se", "Te", "Te", "Te", "Cd", "Cd", "Cd", "Se", "Cd", "Se", "Cd", "Se", "Cd", "Cd", "Te", "Cd", "Te", "Cd", "Te", "Se", "Cd", "Se", "Cd", "Se", "Cd", "Cd", "Te", "Cd", "Te", "Cd", "Te", "Se", "Cd", "Se", "Cd", "Se", "Cd", "Cd", "Te", "Cd", "Te", "Cd", "Te", "Se", "Cd", "Se", "Cd", "Se", "Cd", "Cd", "Cd", "Te", "Te", "Te", "Cd", "Cd", "Cd", "Se", "Se", "Sc", "As", "As", "As", "Se", "Sc", "Sc", "Sc", "Sc", "As", "As", "Sc", "Sc", "As", "Sc", "As", "Sc", "Sc", "Sc", "Sc", "Sc", "As", "As", "As", "As", "Sc", "Sc", "Sc", "Sc", "As", "As", "As", "As", "Sc", "Sc", "Sc", "Sc", "As", "As", "As", "As"], "cartesian_positions_angstrom": [[0.95, 9.514, -14.224], [-1.453, 6.153, -14.234], [5.336, 6.256, -14.114], [-1.405, 10.912, -14.068], [3.108, 3.014, -14.031], [0.885, 4.702, -14.042], [3.016, 7.778, -13.958], [-3.556, 7.868, -13.899], [1.906, 1.391, -12.231], [-2.527, 9.589, -11.98], [4.392, 4.816, -11.748], [2.108, 6.05, -12.037], [-2.476, 4.704, -12.276], [-4.842, 6.129, -12.289], [-0.247, 3.117, -12.277], [2.906, 3.058, -10.497], [-0.95, 10.78, -10.385], [0.666, 4.636, -10.358], [-2.105, 1.782, -9.515], [-2.467, 7.8, -9.305], [-6.721, 7.699, -8.416], [4.538, 6.186, -9.313], [0.039, 6.652, -8.76], [-4.455, 6.03, -8.491], [-4.483, 4.395, -6.48], [-2.394, 9.456, -6.93], [-4.498, 11.144, -6.854], [2.228, 3.496, -6.597], [-0.049, 4.855, -6.723], [-2.121, 3.131, -6.904], [-4.501, 6.213, -4.5], [-2.25, 7.905, -4.5], [-4.501, 12.537, -4.5], [-6.751, 7.905, -4.5], [0.0, 6.213, -4.5], [2.25, 7.905, -4.5], [-4.501, 4.744, -2.25], [-2.25, 9.598, -2.25], [-4.501, 11.068, -2.25], [2.25, 3.273, -2.25], [0.0, 4.744, -2.25], [-2.25, 3.273, -2.25], [-4.501, 6.213, 0.0], [-2.25, 7.905, 0.0], [-4.501, 12.537, 0.0], [-6.751, 7.905, 0.0], [0.0, 6.213, 0.0], [2.25, 7.905, 0.0], [-4.501, 4.744, 2.25], [-2.25, 9.598, 2.25], [-4.501, 11.068, 2.25], [2.25, 3.273, 2.25], [0.0, 4.744, 2.25], [-2.25, 3.273, 2.25], [-4.501, 6.213, 4.5], [-2.25, 7.905, 4.5], [-4.501, 12.537, 4.5], [-6.751, 7.905, 4.5], [0.0, 6.213, 4.5], [2.25, 7.905, 4.5], [-4.436, 4.776, 6.703], [-2.225, 9.643, 6.792], [-4.548, 11.024, 6.716], [2.182, 3.254, 6.773], [-0.023, 4.709, 6.695], [-2.21, 3.199, 6.797], [-4.221, 6.623, 8.525], [4.199, 6.388, 8.755], [1.856, 7.857, 8.996], [-6.829, 7.812, 9.198], [-2.153, 8.347, 9.287], [0.206, 5.37, 9.456], [-1.213, 3.39, 10.788], [-3.39, 9.977, 11.228], [3.476, 5.233, 11.186], [-3.425, 5.295, 11.199], [-5.464, 6.791, 11.516], [-2.152, 2.191, 13.056], [-6.721, 5.267, 13.112], [-4.468, 8.442, 13.193], [0.063, 5.367, 13.143], [2.338, 3.864, 13.247], [-0.085, 0.505, 13.233], [-2.254, 6.761, 13.291], [-4.309, 3.784, 13.28], [1.189, 2.151, 14.995], [-1.077, 8.472, 14.998], [1.179, 6.95, 15.057], [-1.031, 3.724, 15.07], [3.428, 5.313, 15.104], [-3.307, 10.034, 15.125], [-3.313, 5.31, 15.147], [-5.594, 6.886, 15.17], [-2.178, 6.914, 17.062], [2.298, 3.724, 17.042], [-4.453, 3.71, 17.051], [0.064, 0.591, 17.034], [-2.183, 2.164, 16.991], [-6.703, 5.301, 17.02], [0.072, 5.334, 16.977], [-4.446, 8.472, 17.028], [-1.048, 3.769, 18.885], [-5.573, 6.897, 18.956], [1.182, 6.888, 18.886], [-3.321, 10.049, 18.958], [3.44, 5.317, 18.936], [-1.063, 8.48, 18.963], [1.18, 2.155, 18.945], [-3.322, 5.314, 18.94], [0.078, 0.555, 20.831], [-4.455, 3.766, 20.842], [2.307, 3.745, 20.858], [-2.202, 6.876, 20.867], [-4.457, 8.458, 20.914], [0.069, 5.334, 20.883], [-6.69, 5.32, 20.882], [-2.183, 2.168, 20.777]]}}, {"contact_face": "(100)", "contact_strains_percent": [0.3, -5.3], "area_angstrom2": 85.4, "formula": "As27Cd34Sc30Se18Te18", "electron_barrier_eV": -0.16, "hole_barrier_eV": 1.26, "interface_energy_J_per_m2": 0.47, "rough_electron_barriers_at_the_semiconductors_upper_and_lower_faces_from_the_field_in_its_middle_eV": [-0.09, -0.24], "k_mesh": [4, 2, 1], "largest_force_eV_per_angstrom": 0.057, "relaxation_settled": true, "thickest_mixed_layer_angstrom": 0.3, "contact_atoms": 57, "contact_atoms_over_3.6_angstrom_from_the_semiconductors": 36, "structure_from_the_learned_potential": {"lattice_angstrom": [[4.501, 6.324, 0.0], [-9.002, 6.324, 0.0], [-5.037, -0.464, 39.463]], "species": ["As", "As", "As", "Sc", "As", "Sc", "Sc", "Sc", "Sc", "Sc", "As", "As", "Sc", "Sc", "Sc", "Sc", "As", "As", "As", "Sc", "As", "Sc", "Te", "Te", "Cd", "Cd", "Cd", "Se", "Se", "Se", "Cd", "Te", "Cd", "Te", "Te", "Cd", "Cd", "Se", "Cd", "Se", "Cd", "Se", "Cd", "Cd", "Te", "Cd", "Te", "Cd", "Te", "Se", "Cd", "Se", "Cd", "Se", "Cd", "Cd", "Te", "Cd", "Te", "Cd", "Te", "Se", "Cd", "Se", "Cd", "Se", "Cd", "Cd", "Te", "Cd", "Te", "Cd", "Te", "Se", "Cd", "Se", "Cd", "Se", "Cd", "Cd", "Cd", "Te", "Cd", "Te", "Te", "Se", "Te", "Se", "Cd", "Cd", "Cd", "As", "Sc", "As", "Sc", "Sc", "As", "As", "As", "Se", "Sc", "Sc", "Sc", "Sc", "As", "Sc", "Sc", "Sc", "As", "As", "Sc", "As", "As", "Sc", "As", "Sc", "As", "Sc", "As", "Sc", "As", "Sc", "As", "Sc", "As", "Sc", "As"], "cartesian_positions_angstrom": [[2.167, 7.296, -17.238], [-0.829, 9.397, -17.242], [-3.1, 6.242, -17.262], [-3.45, 8.887, -17.32], [-6.076, 8.346, -17.201], [-2.679, 3.604, -17.278], [0.286, 1.502, -17.239], [-5.742, 5.709, -17.236], [-0.474, 6.74, -17.238], [2.528, 4.644, -17.186], [-3.848, 11.498, -17.113], [-0.092, 4.118, -17.112], [2.021, 7.227, -14.632], [-3.1, 6.083, -14.66], [-0.704, 9.463, -14.624], [-6.086, 8.365, -14.559], [-5.735, 5.705, -14.453], [-0.536, 6.851, -14.416], [2.546, 4.658, -14.387], [-3.867, 11.48, -14.34], [-2.661, 3.549, -14.219], [-0.056, 4.352, -14.177], [0.208, 1.539, -14.048], [-3.349, 8.767, -13.839], [-5.666, 6.951, -11.946], [-6.444, 9.589, -11.526], [-2.299, 3.426, -11.438], [0.136, 4.538, -11.373], [-4.361, 11.369, -11.353], [-4.578, 4.813, -10.84], [-2.38, 9.816, -10.801], [-2.307, 1.617, -9.242], [0.072, 6.085, -9.15], [-6.721, 8.078, -8.935], [-2.241, 7.76, -9.002], [4.547, 6.39, -9.0], [-4.611, 6.284, -8.566], [-4.496, 4.592, -6.597], [-2.299, 9.542, -6.766], [-4.479, 11.128, -6.811], [2.25, 3.372, -6.649], [-0.034, 4.767, -6.806], [-2.207, 3.162, -6.838], [-4.501, 6.213, -4.5], [-2.25, 7.905, -4.5], [-4.501, 12.537, -4.5], [-6.751, 7.905, -4.5], [-0.0, 6.213, -4.5], [2.25, 7.905, -4.5], [-4.501, 4.744, -2.25], [-2.25, 9.598, -2.25], [-4.501, 11.068, -2.25], [2.25, 3.273, -2.25], [-0.0, 4.744, -2.25], [-2.25, 3.273, -2.25], [-4.501, 6.213, 0.0], [-2.25, 7.905, 0.0], [-4.501, 12.537, 0.0], [-6.751, 7.905, 0.0], [0.0, 6.213, 0.0], [2.25, 7.905, 0.0], [-4.501, 4.744, 2.25], [-2.25, 9.598, 2.25], [-4.501, 11.068, 2.25], [2.25, 3.273, 2.25], [0.0, 4.744, 2.25], [-2.25, 3.273, 2.25], [-4.501, 6.213, 4.5], [-2.25, 7.905, 4.5], [-4.501, 12.537, 4.5], [-6.751, 7.905, 4.5], [0.0, 6.213, 4.5], [2.25, 7.905, 4.5], [-4.546, 4.729, 6.757], [-2.172, 9.468, 6.808], [-4.431, 10.932, 6.599], [2.23, 3.249, 6.779], [0.005, 4.751, 6.748], [-2.271, 3.282, 6.79], [-8.775, 6.427, 8.42], [-0.024, 6.389, 8.86], [-2.486, 7.708, 8.997], [-4.78, 6.017, 9.139], [-2.102, 1.551, 9.066], [-6.651, 8.214, 9.292], [-4.067, 11.601, 10.922], [-4.359, 4.008, 11.004], [-0.064, 4.82, 11.068], [-0.08, 2.114, 11.056], [2.49, 4.601, 11.15], [-2.482, 9.448, 11.15], [0.453, 2.1, 13.733], [-8.119, 5.789, 13.775], [-3.26, 9.441, 13.808], [-5.102, 3.726, 13.819], [0.157, 4.809, 13.832], [-0.26, 7.402, 13.899], [-5.502, 6.342, 13.875], [2.758, 5.237, 13.928], [-2.452, 4.199, 14.05], [-2.883, 6.854, 14.095], [-5.89, 8.904, 14.108], [-2.168, 1.523, 14.152], [-5.523, 6.274, 16.677], [-8.141, 5.778, 16.614], [-0.259, 7.355, 16.705], [-3.218, 9.49, 16.704], [0.492, 2.09, 16.717], [-5.114, 3.666, 16.682], [0.123, 4.715, 16.684], [2.738, 5.228, 16.725], [-2.885, 6.842, 16.73], [-5.874, 8.928, 16.724], [-2.496, 4.204, 16.794], [-2.122, 1.556, 16.756], [-2.882, 6.824, 19.474], [-5.504, 6.299, 19.47], [0.126, 4.729, 19.483], [-2.496, 4.192, 19.523], [-5.868, 8.933, 19.467], [0.499, 2.087, 19.463], [-5.119, 3.673, 19.492], [-3.245, 9.466, 19.465], [-2.133, 1.551, 19.495], [-0.251, 7.355, 19.499], [-8.126, 5.77, 19.418], [2.75, 5.246, 19.479]]}, "structure_relaxed_in_r2scan": {"lattice_angstrom": [[4.501, 6.324, 0.0], [-9.002, 6.324, 0.0], [-5.042, -0.46, 39.459]], "species": ["As", "As", "As", "Sc", "As", "Sc", "Sc", "Sc", "Sc", "Sc", "As", "As", "Sc", "Sc", "Sc", "Sc", "As", "As", "As", "Sc", "As", "Sc", "Te", "Te", "Cd", "Cd", "Cd", "Se", "Se", "Se", "Cd", "Te", "Cd", "Te", "Te", "Cd", "Cd", "Se", "Cd", "Se", "Cd", "Se", "Cd", "Cd", "Te", "Cd", "Te", "Cd", "Te", "Se", "Cd", "Se", "Cd", "Se", "Cd", "Cd", "Te", "Cd", "Te", "Cd", "Te", "Se", "Cd", "Se", "Cd", "Se", "Cd", "Cd", "Te", "Cd", "Te", "Cd", "Te", "Se", "Cd", "Se", "Cd", "Se", "Cd", "Cd", "Cd", "Te", "Cd", "Te", "Te", "Se", "Te", "Se", "Cd", "Cd", "Cd", "As", "Sc", "As", "Sc", "Sc", "As", "As", "As", "Se", "Sc", "Sc", "Sc", "Sc", "As", "Sc", "Sc", "Sc", "As", "As", "Sc", "As", "As", "Sc", "As", "Sc", "As", "Sc", "As", "Sc", "As", "Sc", "As", "Sc", "As", "Sc", "As"], "cartesian_positions_angstrom": [[2.171, 7.295, -17.229], [-0.832, 9.398, -17.264], [-3.089, 6.236, -17.272], [-3.454, 8.875, -17.307], [-6.08, 8.346, -17.212], [-2.692, 3.595, -17.288], [0.29, 1.498, -17.251], [-5.725, 5.714, -17.256], [-0.467, 6.752, -17.254], [2.536, 4.641, -17.2], [-3.842, 11.497, -17.158], [-0.094, 4.116, -17.139], [2.038, 7.232, -14.621], [-3.084, 6.104, -14.671], [-0.722, 9.45, -14.655], [-6.08, 8.355, -14.564], [-5.714, 5.698, -14.467], [-0.516, 6.842, -14.414], [2.549, 4.656, -14.389], [-3.852, 11.484, -14.452], [-2.68, 3.56, -14.214], [-0.062, 4.324, -14.331], [0.218, 1.527, -14.016], [-3.362, 8.787, -13.849], [-5.741, 6.943, -11.943], [-6.455, 9.594, -11.55], [-2.263, 3.494, -11.432], [0.147, 4.572, -11.391], [-4.356, 11.367, -11.32], [-4.584, 4.806, -10.841], [-2.383, 9.822, -10.769], [-2.306, 1.63, -9.244], [0.088, 6.064, -9.171], [-6.73, 8.072, -8.91], [-2.231, 7.746, -8.984], [4.534, 6.377, -8.996], [-4.617, 6.275, -8.582], [-4.495, 4.598, -6.592], [-2.298, 9.55, -6.775], [-4.477, 11.13, -6.79], [2.247, 3.388, -6.651], [-0.033, 4.776, -6.795], [-2.206, 3.173, -6.848], [-4.501, 6.213, -4.5], [-2.25, 7.905, -4.5], [-4.501, 12.537, -4.5], [-6.751, 7.905, -4.5], [0.0, 6.213, -4.5], [2.25, 7.905, -4.5], [-4.501, 4.744, -2.25], [-2.25, 9.598, -2.25], [-4.501, 11.068, -2.25], [2.25, 3.273, -2.25], [0.0, 4.744, -2.25], [-2.25, 3.273, -2.25], [-4.501, 6.213, 0.0], [-2.25, 7.905, 0.0], [-4.501, 12.537, 0.0], [-6.751, 7.905, 0.0], [0.0, 6.213, 0.0], [2.25, 7.905, 0.0], [-4.501, 4.744, 2.25], [-2.25, 9.598, 2.25], [-4.501, 11.068, 2.25], [2.25, 3.273, 2.25], [0.0, 4.744, 2.25], [-2.25, 3.273, 2.25], [-4.501, 6.213, 4.5], [-2.25, 7.905, 4.5], [-4.501, 12.537, 4.5], [-6.751, 7.905, 4.5], [0.0, 6.213, 4.5], [2.25, 7.905, 4.5], [-4.539, 4.722, 6.736], [-2.166, 9.47, 6.82], [-4.426, 10.921, 6.574], [2.225, 3.269, 6.781], [-0.006, 4.752, 6.738], [-2.272, 3.28, 6.807], [-8.779, 6.404, 8.405], [-0.032, 6.338, 8.9], [-2.479, 7.707, 8.993], [-4.77, 6.002, 9.129], [-2.11, 1.529, 9.058], [-6.641, 8.182, 9.23], [-4.093, 11.645, 10.917], [-4.367, 4.005, 10.991], [-0.112, 4.764, 11.082], [0.002, 2.076, 11.039], [2.436, 4.795, 11.189], [-2.496, 9.494, 11.144], [0.464, 2.09, 13.748], [-8.117, 5.777, 13.863], [-3.259, 9.432, 13.808], [-5.107, 3.722, 13.878], [0.144, 4.794, 13.927], [-0.256, 7.396, 13.87], [-5.494, 6.345, 13.855], [2.751, 5.246, 13.94], [-2.465, 4.203, 14.042], [-2.88, 6.841, 14.11], [-5.885, 8.911, 14.111], [-2.163, 1.543, 14.141], [-5.519, 6.282, 16.691], [-8.137, 5.773, 16.638], [-0.255, 7.357, 16.726], [-3.23, 9.477, 16.72], [0.496, 2.084, 16.737], [-5.121, 3.666, 16.69], [0.12, 4.713, 16.705], [2.74, 5.236, 16.746], [-2.88, 6.835, 16.738], [-5.875, 8.932, 16.724], [-2.497, 4.197, 16.799], [-2.123, 1.557, 16.751], [-2.88, 6.823, 19.48], [-5.502, 6.299, 19.461], [0.124, 4.724, 19.485], [-2.503, 4.194, 19.516], [-5.876, 8.935, 19.462], [0.498, 2.084, 19.463], [-5.123, 3.671, 19.486], [-3.248, 9.465, 19.46], [-2.127, 1.556, 19.498], [-0.252, 7.356, 19.491], [-8.129, 5.772, 19.422], [2.749, 5.247, 19.469]]}}], "notes_on_the_results": {"notes": ["at electron barriers under 0.14 eV the Fermi level is inside r²SCAN's own conduction band, whose electrons may hold the barrier up", "in 1 of its 2 cells the two crystals have mixed, so the interface isn't abrupt: the barrier there is that of the mixed layer found, and not of the contact's own crystal and face, and the interface energy includes the heat of that reaction, as far as this thin cell and short search let it go", "the search could add or remove atoms at the chemical potentials given, as if from a reservoir, and the interface energy includes what that gained; had the two crystals been their only source, with pure elements left over or the alloy's proportions shifted, the same cells would give 1.15 J/m², or less if those elements reacted in turn"]}, "run_times": ["structure search with the learned potential PET-MAD, 3 runs (87 to 127 atoms): 423 to 606 s each on 16 vCPUs (AMD EPYC, Intel Xeon).", "r²SCAN relaxation of a contact's cell in our DFT code, 2 runs (117 to 127 atoms): 113 to 381 s each on 16 vCPUs (AMD EPYC, Intel Xeon).", "r²SCAN single point of a contact's cell in our DFT code, 2 runs (117 to 127 atoms): 191 to 202 s each on 32 vCPUs (Intel Xeon).", "r²SCAN single point of the bulk semiconductor in our DFT code (4 atoms): 23 s on 16 vCPUs (Intel Xeon).", "r²SCAN single points of the bulk references in our DFT code, 4 runs (2 to 4 atoms): 4 to 9 s each on 8 vCPUs (AMD EPYC, Intel Xeon).", "r²SCAN single points of the bulk references in our DFT code, 3 runs (2 to 3 atoms): 3 to 6 s each on 16 vCPUs (AMD EPYC)."]}